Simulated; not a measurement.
{"formula": "RbMnHP3O10", "space_group": "C2/c", "property": "Bader charges", "method": {"name": "r²SCAN+U (U = 1.7 eV on Mn), with Bader's analysis of the density", "program": "our DFT code", "known_error": "In our tests on over 100 crystals, our DFT code's and VASP's mean charges of an element differed by 0.01 e in the median, and by about 0.3 e at most, in perchlorates, where our DFT code's match a calculation with all the electrons."}, "notes": ["Sites are numbered by element in the order of the structure's list, and are given only where an element's atoms differ by 0.05 e or more.", "A Bader charge is not an oxidation state: in a salt it's usually smaller, and in an alloy it also counts how the atoms share the space.", "Our own script averages the atoms' charges, and gives any maximum of the density on a bond between two like atoms of a non-metal or metalloid to those atoms.", "The remaining notes are on the crystal's structure and ground state.", "In our tests on oxides, the gap in r²SCAN with a U missed measured ones by 0.5 eV on average, and was about as often too wide as too narrow.", "r²SCAN+U can choose the wrong magnetic order, or give one to a crystal that really has none."], "caution": "The crystal's structure or ground state is in some doubt; see the notes after the results.", "structure": {"cell": {"a": 12.243, "b": 8.357, "c": 9.127, "beta": 109.05}, "sites": [["Rb", "4e", 0, 0.0572, 0.25], ["Mn", "4c", 0.25, 0.25, 0], ["H", "4d", 0.25, 0.25, 0.5], ["P", "4e", 0, 0.6292, 0.25], ["P", "8f", 0.2067, 0.4368, 0.2942], ["O", "8f", 0.066, 0.2801, 0.892], ["O", "8f", 0.0839, 0.488, 0.6984], ["O", "8f", 0.179, 0.2995, 0.3855], ["O", "8f", 0.2168, 0.0662, 0.1047], ["O", "8f", 0.2383, 0.1122, 0.8247]], "relaxed_in": "r²SCAN+U (U = 1.7 eV on Mn)", "starting_structure": "a calculated one from the Materials Project"}, "values": {"mean_charges_e": {"Rb": 0.92, "Mn": 1.99, "H": 0.68, "P": 3.88, "O": -1.52}, "charges_of_unlike_sites_e": {"O1": -1.54, "O2": -1.6, "O3": -1.51, "O4": -1.47, "O5": -1.49}, "mean_basin_volumes_Å3": {"Rb": 28.2, "Mn": 7.7, "H": 1.1, "P": 2.9, "O": 16.8}}, "ground_state": {"method": "r²SCAN+U", "program": "our DFT code", "energy_above_hull_meV_per_atom": 0, "magnetic_order": "ferromagnetic", "kind_of_order_is_decided_in_this_method": false}, "notes_on_the_results": {"notes": ["The basins leave out 3% of the cell, where the density is under 0.001 electrons per bohr³.", "The remaining notes are on the crystal's structure and ground state.", "The magnetic order is undecided, since the lowest states are too close to rank with confidence."]}, "run_times": {"this_property": ["Our DFT code, r²SCAN+U single point with Bader charges (32 atoms, 96 k-points, spin-polarised): 58 s on 16 vCPUs (AMD EPYC)."]}}